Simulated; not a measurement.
{"formula": "Ta6NbIr", "space_group": "Cmmm", "property": "Bader charges", "method": {"name": "r²SCAN, with Bader's analysis of the density", "program": "our DFT code", "known_error": "In our tests on over 100 crystals, our DFT code's and VASP's mean charges of an element differed by 0.01 e in the median, and by about 0.3 e at most, in perchlorates, where our DFT code's match a calculation with all the electrons."}, "notes": ["Sites are numbered by element in the order of the structure's list, and are given only where an element's atoms differ by 0.05 e or more.", "A Bader charge is not an oxidation state: in a salt it's usually smaller, and in an alloy it also counts how the atoms share the space.", "Our own script averages the atoms' charges, and gives any maximum of the density on a bond between two like atoms of a non-metal or metalloid to those atoms.", "Electrons between the atoms, as in an electride, count as an atom's unless the density has a maximum there.", "The values leave out spin–orbit coupling."], "structure": {"cell": {"a": 6.534, "b": 9.186, "c": 4.62}, "sites": [["Ta", "4e", 0.25, 0.25, 0], ["Ta", "4h", 0.2511, 0, 0.5], ["Ta", "4j", 0, 0.2479, 0.5], ["Nb", "2a", 0, 0, 0], ["Ir", "2b", 0.5, 0, 0]], "relaxed_in": "r²SCAN", "starting_structure": "a calculated one from the Alexandria database"}, "values": {"mean_charges_e": {"Ta": 0.3, "Nb": 0.24, "Ir": -2.04}, "charges_of_unlike_sites_e": {"Ta1": 0.43, "Ta2": 0.42, "Ta3": 0.05}, "mean_basin_volumes_Å3": {"Ta": 16.6, "Nb": 16.0, "Ir": 23.0}}, "ground_state": {"method": "r²SCAN", "program": "our DFT code", "energy_above_hull_meV_per_atom": 40, "magnetic_order": "none"}, "run_times": {"this_property": ["Our DFT code, r²SCAN single point with Bader charges (8 atoms, 672 k-points): 29 s on 4 vCPUs (AMD EPYC)."]}}